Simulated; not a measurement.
{"formula": "CsRbAuCl", "space_group": "R3m", "property": "band gap", "method": {"name": "HSE06, without phonons or spin–orbit coupling, but for the values that name the coupling", "program": "dft", "known_error": "In our tests on 150 semiconductors to which it gave 1 to 4 eV, HSE06 missed the measured gap by 0.3 eV on average, and was up to about 1 eV too narrow in ionic ones."}, "notes": ["HSE06's band edges were sought on its k-mesh, at points where the ground state's bands lie at or near their edges, and where its own levels pointed to a narrower gap. So a place that symmetry doesn't fix is usually taken from those bands, and is only rough.", "The change that spin–orbit coupling makes to the gap is from HSE06 made self-consistent with it.", "Coordinates of k are in the reciprocal axes of the conventional cell."], "structure": {"cell": {"a": 4.799, "c": 24.282}, "sites": [["Cs", "3a", 0, 0, 0], ["Rb", "3a", 0, 0, 0.4914], ["Au", "3a", 0, 0, 0.2424], ["Cl", "3a", 0, 0, 0.7514]], "relaxed_in": "r²SCAN+rVV10", "starting_structure": "a calculated one from the Alexandria database"}, "values": {"band_gap_eV": 3.32, "gap_type": "indirect", "valence_top_at": "near k = (0.29, 0.36, 1)", "conduction_bottom_at": "zone-boundary point k = (0, 0, 1.5)", "least_direct_gap_eV": 3.63, "least_direct_gap_at": "zone-boundary point k = (0.5, 0, 0.5)", "band_gap_with_spin_orbit_eV": 3.28, "least_direct_gap_with_spin_orbit_eV": 3.58}, "ground_state": {"method": "r²SCAN+rVV10", "program": "dft", "energy_above_hull_meV_per_atom": 73, "band_gap_eV": 3.06, "band_gap_with_spin_orbit_eV": 3.01, "magnetic_order": "none"}, "run_times": {"this_property": ["HSE06 single point with band energies, 2 runs (4 atoms): 11 s (25 k-points, bands at 3 k-points) and 18 s (32 k-points, bands at 1 k-point) on 16 vCPUs (Intel Xeon).", "HSE06+SOC single point with band energies (4 atoms, 25 k-points, bands at 3 k-points): 1.9 min on 16 vCPUs (Intel Xeon).", "Together these used 37 vCPU-minutes."]}}